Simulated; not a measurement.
{"formula": "Ba2MgZn4Ge3", "space_group": "P-4m2", "property": "plasma frequency and Fermi velocity", "method": {"name": "r²SCAN", "program": "The DFT code and BoltzTraP2 26.3.1", "known_error": "In our tests on 28 metals, its plasma frequencies missed the measured ones by 13% in the median and were mostly too high, most of all in the magnets Fe and FeSn, at 1.7 and 2.6 times the measured."}, "notes": ["BoltzTraP2 interpolated the bands from 1518 irreducible k-points. The sums over the Fermi surface are at 300 K, without spin–orbit coupling. The plasma frequency is Drude's, unscreened. All electrons are taken to have one mean free path λ, which isn't calculated. Correlations that make electrons heavier are left out."], "values": {"plasma_frequency_eV": 3.23, "rms_fermi_velocity_1e5_m_per_s": 5.52, "resistivity_times_mean_free_path_1e-16_ohm_m2": 28.5, "lowest_plasma_frequency_eV": 1.94, "highest_plasma_frequency_eV": 3.72, "resistivity_times_mean_free_path_along_best_axis_1e-16_ohm_m2": 22.1, "resistivity_times_mean_free_path_along_worst_axis_1e-16_ohm_m2": 67.3}, "structure": {"cell": {"a": 4.464, "c": 11.136}, "sites": [["Ba", "2g", 0, 0.5, 0.2656], ["Mg", "1a", 0, 0, 0], ["Zn", "1c", 0.5, 0.5, 0.5], ["Zn", "1d", 0, 0, 0.5], ["Zn", "2g", 0, 0.5, 0.8596], ["Ge", "1b", 0.5, 0.5, 0], ["Ge", "2g", 0, 0.5, 0.6261]], "relaxed_in": "r²SCAN", "starting_structure": "a calculated one from the Alexandria database"}, "ground_state": {"method": "r²SCAN", "program": "dft", "energy_above_hull_meV_per_atom": 62, "magnetic_order": "none"}, "notes_on_the_results": {"notes": ["The plasma frequency is 3.72 eV in the ab plane and 1.94 along c, with a root mean square of 3.23. On their own k-mesh, these sums have 0.29 states per eV and atom at the Fermi level.", "The resistivity times λ is 22.1 × 10⁻¹⁶ Ω m² in the ab plane and 67.3 along c, with a harmonic mean of 28.5."]}, "run_times": {"this_property": ["r²SCAN single point with band energies (10 atoms, 196 k-points, bands at 50 k-points): 27 s on 4 vCPUs (AMD EPYC).", "r²SCAN single point with band energies, 8 runs (10 atoms, 196 k-points): from 14 s (bands at 105 k-points) to 55 s (bands at 1,518 k-points) on 16 vCPUs (AMD EPYC), summing to 3.8 min.", "BoltzTraP2, band interpolation and Boltzmann transport, 5 runs (10 atoms): from 5 s (4 bands, 243 irreducible k-points) to 24 s (5 bands, 1,518 irreducible k-points) on 4 vCPUs (AMD EPYC), summing to 49 s.", "Together these used 66 vCPU-minutes."]}}